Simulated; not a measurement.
{"formula": "Mg2RuPt9", "space_group": "P4/mmm", "property": "magnetic ground state among collinear orders", "method": {"name": "r²SCAN", "program": "dft", "known_error": "On metals with no moment on V to Ni or in an f shell in our tests, it told rightly whether a magnet has a net moment or is an antiferromagnet in 4 of 7, gave moments to 7 of 18 that have no magnetic order, and made weak magnets' moments several times too large. Its competing phases and elements may have used any of our builds. Put on one zero, their energies agreed within 0.13 meV per atom in nine of ten, but about one magnetic run in fifty ended in another state."}, "notes": ["The moments are spins alone, and a site's is that within a sphere whose radius is about 0.4 of its atom's shortest bond.", "A label such as Pt1 counts that element's sites, in the structure's order.", "The values with spin–orbit coupling rest on a further run, with no atom moved and the spins started along c. All the others leave it out.", "The magnetic orders were compared without spin–orbit coupling, which is strong on Ru, and can change which is lowest.", "r²SCAN can give a metal moments that are too large, or that the real one lacks, and can choose the wrong order."], "caution": "Some of these results are doubtful; see the notes after them.", "values": {"magnetic_order": "antiferromagnetic", "kind_of_order_is_decided_in_this_method": true, "net_moment_μB_per_formula_unit": 0.0, "site_moments_μB": {"Ru": [2.0, -2.0], "Pt1": [0.35, -0.35], "Pt3": [0.09, -0.09], "Pt4": [0.27, -0.27]}, "with_spin_orbit": {"sizes_of_spin_moments_μB": {"Ru": 1.78, "Pt": {"from": 0.0, "to": 0.28}}}, "without_it_on_the_same_k_points": {"sizes_of_spin_moments_μB": {"Ru": 1.89, "Pt": {"from": 0.0, "to": 0.31}}}, "list_of_orders": [{"order": "the ground state's order (spins opposed in none of the Ru–Ru pairs at 3.92 Å and all at 11.82 Å)", "energy_meV_per_magnetic_atom": -16.5}, {"order": "parallel spins", "energy_meV_per_magnetic_atom": 0}, {"order": "spins opposed in half of the Ru–Ru pairs at 3.92 Å and none at 11.82 Å", "energy_meV_per_magnetic_atom": 74}, {"order": "spins opposed in half of the Ru–Ru pairs at 3.92 Å and all at 11.82 Å", "energy_meV_per_magnetic_atom": 75}, {"order": "spins opposed in all of the Ru–Ru pairs at 3.92 Å and all at 11.82 Å", "energy_meV_per_magnetic_atom": 103}]}, "structure": {"cell": {"a": 3.925, "c": 11.791}, "sites": [["Mg", "2g", 0, 0, 0.3357], ["Ru", "1a", 0, 0, 0], ["Pt", "1c", 0.5, 0.5, 0], ["Pt", "2e", 0, 0.5, 0.5], ["Pt", "2h", 0.5, 0.5, 0.3335], ["Pt", "4i", 0, 0.5, 0.1657]], "relaxed_in": "r²SCAN", "starting_structure": "a calculated one from the Alexandria database"}, "ground_state": {"method": "r²SCAN", "program": "dft", "energy_above_hull_meV_per_atom": 16}, "notes_on_the_results": {"notes": ["By their coarse meshes of k-points, the list's energies can be several meV off.", "Spins are parallel out to 11.10 Å, and opposed in 1/3 of the Ru–Ru pairs at 11.78 Å and in half at 12.42 Å. The spins form alternating (001) layers, 11.8 Å apart.", "This is the lowest state found from seven collinear starts. The list's distances and energies, per Ru, are from rougher runs with fewer k-points, on the structure relaxed from parallel spins. With the two compared states relaxed and with the full k-points, this state lies 15.6 meV per Ru below parallel spins. The list leaves out further states, from +107 up."]}}